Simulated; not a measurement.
{"formula": "Cs2S", "space_group": "Pnma", "property": "band gap under pressure", "method": {"name": "r²SCAN+rVV10, from cells of slightly less and more volume with the shape and atoms relaxed, at 0 K", "program": "dft", "known_error": "In our tests of r²SCAN on nine mostly stiff crystals without moments, the gap's dE/d ln V was on average 1.0 eV from the measured one and its dE/dP 7 meV per GPa, though a soft crystal's error per GPa can be many times that."}, "notes": ["The remaining notes are on the crystal's structure and ground state.", "The gap in r²SCAN+rVV10 is typically 20 to 30% too narrow, by our tests."], "structure": {"cell": {"a": 8.416, "b": 5.356, "c": 10.377}, "sites": [["Cs", "4c", 0.0268, 0.25, 0.1769], ["Cs", "4c", 0.1495, 0.25, 0.5731], ["S", "4c", 0.2419, 0.25, 0.8897]], "relaxed_in": "r²SCAN+rVV10", "starting_structure": "a measured one from the Crystallography Open Database"}, "values": {"gap_slope_with_pressure_meV_per_GPa": 215, "gap_slope_with_log_volume_eV": -3.53, "least_direct_gap_slope_with_log_volume_eV": -4.25, "hydrostatic_bulk_modulus_GPa": 16.4}, "measured": ["Measured: bulk modulus 6.7 GPa."], "ground_state": {"method": "r²SCAN+rVV10", "program": "dft", "energy_above_hull_meV_per_atom": 0, "band_gap_eV": 2.79, "magnetic_order": "none"}, "notes_on_the_results": {"notes": ["With 2% less and more volume (steps of 0.02 in ln V), and the shape and atoms relaxed, the pressure changes by +0.34 and −0.32 GPa, which is a bulk modulus of 16.4 GPa. Each 1% of volume changes a by 0.64%, b by 0.15% and c by 0.21%.", "The r²SCAN+rVV10 gap changes by +71 meV when squeezed and by −70 meV when stretched, so dE/d ln V is −3.53 eV and dE/dP is 215.0 meV per GPa.", "The least direct gap changes by +85 meV when squeezed and by −85 meV when stretched, so its dE/d ln V is −4.25 eV and its dE/dP is 258.8 meV per GPa."]}, "run_times": {"this_property": ["r²SCAN+rVV10 relaxation in a fixed cell, 8 runs (12 atoms, 90 k-points): from 8 s (1 step) to 14 s (4 steps) on 16 vCPUs (AMD EPYC), summing to 82 s.", "r²SCAN+rVV10 single point with band energies, 3 runs (12 atoms, 24 k-points, bands at 54 k-points): 10 to 11 s each on 16 vCPUs (AMD EPYC), summing to 32 s.", "Together these used 30 vCPU-minutes."]}}